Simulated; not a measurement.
{"formula": "Na3Li3MnCl8", "space_group": "R-3m", "property": "refractive index and optical absorption", "method": {"name": "r²SCAN+U by independent particles, moved to HSE06's gap, without excitons, local fields, phonons or spin–orbit coupling", "program": "dft", "known_error": "We have no test on magnets, and in our tests on 54 other crystals with direct gaps over 1.2 eV, it missed the refractive index measured below the gap by 3% on average."}, "notes": ["In a magnet one shift for all transitions is crude, and those within an ion's own shell, which colour many such crystals, are missing.", "The onsets share the error of HSE06's gap. We have no test on such salts of divalent manganese, and in our tests on ten ionic halides without moments, to which it gave 4 to 6 eV, HSE06 was 1.1 to 2.6 eV narrower than the measured band gap.", "The remaining notes are on the crystal's structure and ground state.", "In our tests on five chlorides and bromides, the gap in r²SCAN with a U was up to 1.5 eV too narrow.", "r²SCAN+U can choose the wrong magnetic order, or give one to a crystal that really has none."], "values": {"refractive_index_at_long_wavelengths": 1.65, "electronic_permittivity": 2.73, "refractive_index_at_589_nm": 1.67, "birefringence_at_long_wavelengths": 0.003, "birefringence_at_589_nm": 0.004, "abbe_number": 50, "onset_of_direct_absorption_at_1_per_μm_eV": 6.4, "onset_above_band_gap_eV": 0.79, "onset_of_direct_absorption_at_10_per_μm_eV": 7.31, "direct_absorption_at_589_nm_per_μm": 0, "efficiency_of_an_ideal_solar_cell_0.5_μm_thick_by_direct_absorption_percent": 0.0}, "structure": {"cell": {"a": 7.493, "c": 19.071}, "sites": [["Na", "9d", 0.5, 0, 0.5], ["Li", "9e", 0.5, 0, 0], ["Mn", "3a", 0, 0, 0], ["Cl", "6c", 0, 0, 0.2569], ["Cl", "18h", 0.1633, 0.8367, 0.0745]], "relaxed_in": "r²SCAN+U (U = 1.7 eV on Mn)", "starting_structure": "a calculated one from the Alexandria database"}, "ground_state": {"method": "r²SCAN+U", "program": "dft", "energy_above_hull_meV_per_atom": 9, "magnetic_order": "antiferromagnetic"}, "notes_on_the_results": {"notes": ["Every transition is moved up by 0.89 eV, which makes the least direct gap 5.61 eV, as in HSE06. That is also its band gap.", "The transition across r²SCAN+U's least direct gap is forbidden or nearly so: its Kane energy 2|p|²/m is under 0.01 eV. The first transition at that point whose mean Kane energy is 1 eV or more lies 1.55 eV higher.", "Direct absorption that is under 1 per μm, but can still matter in a thick piece, begins at the least direct gap of 5.61 eV.", "Some polarisation reaches 1 per μm at 6.29 eV, and at 6.44 eV all of them do, a spread of 0.14 eV. By axis, it is first reached at 6.37 eV across c and 6.44 eV along c.", "Up to 13 eV, the mean ε₂, smoothed by 0.1 eV, has peaks of 1.8 at 7.7 eV, 4.7 at 10.8 eV and 5.5 at 12.1 eV.", "The remaining notes are on the crystal's structure and ground state.", "The spins lie 7.5 Å or more apart and hardly couple, so they would be paramagnetic at all but the lowest temperatures."]}, "run_times": {"this_property": ["HSE06 single point with band energies (30 atoms, 8 k-points, bands at 4 k-points, spin-polarised): 2.5 min on 16 vCPUs (Intel Xeon).", "r²SCAN+U single point with independent-particle optics (30 atoms, 64 k-points, 235 bands, k·p interpolation between the k-points, spin-polarised): 2.9 min on 16 vCPUs (Intel Xeon).", "r²SCAN+U single point with independent-particle optics (30 atoms, 64 k-points, 1 k-point for the optics, 79 empty bands, spin-polarised): 2.0 min on 16 vCPUs (Intel Xeon).", "Together these used 2.0 vCPU-hours."]}}